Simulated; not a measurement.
{"formula": "GeSiSe3", "space_group": "P-31m", "property": "relaxed structure and formation energy", "method": {"name": "r²SCAN+rVV10", "program": "dft", "known_error": "On layered crystals in our tests, it missed measured formation enthalpies by 0.08 eV per atom and volumes by 1.9% on average. Its competing phases and elements may have used any of our builds. Put on one zero, their energies agreed within 0.13 meV per atom in nine of ten, but about one magnetic run in fifty ended in another state."}, "notes": ["A learned potential took the relaxation's first steps, and DFT finished it. No distortion of lower symmetry was looked for, except any that an order of spins or orbitals brings, so the crystal may be unstable against one.", "The hull is built from a list of measured and predicted phases of these elements, in the same method. Most of those were relaxed by a learned potential and then loosely by DFT, which in a few left the potential's cell as it was.", "The states at the Fermi level are averaged over about 0.1 eV.", "Our list of phases has no other structure of this formula, so none was compared."], "values": {"formation_energy_eV_per_atom": -0.313, "energy_above_hull_meV_per_atom": 86, "cohesive_energy_eV_per_atom": 3.71, "band_gap_eV": 0.0, "states_at_fermi_level_per_eV_per_atom": 0.45, "unenhanced_sommerfeld_coefficient_mJ_per_K2_per_mol_of_atoms": 1.06, "density_g_per_cm3": 4.8, "volume_Å3_per_atom": 23.34, "magnetic_order": "none", "dimensions_of_bonding": 2, "is_polar": false, "nearest_neighbours_Å": {"Si–Se": 2.27, "Ge–Se": 2.73}, "neighbours": {"Ge": "6 Se at 2.73 Å [GeSe₆ octahedron, angles 83 to 99°]", "Si": "3 Se at 2.27 Å and 1 Si at 2.28 Å [SiSe₃, with angles of 113°]", "Se": "1 Si at 2.27 Å and 2 Ge at 2.73 Å"}, "shortest_distances_of_other_pairs_Å": {"Ge–Ge": 3.67, "Ge–Si": 3.85}, "lowest_mixture_of_other_formulas": [{"formula": "SiSe2", "space_group": "P2_1/c", "share_of_atoms": 0.6, "formation_energy_eV_per_atom": -0.504, "structure_is_by_analogy": true}, {"formula": "GeSe", "space_group": "R-3m", "share_of_atoms": 0.4, "formation_energy_eV_per_atom": -0.242, "structure_is_from": "Alexandria"}], "energy_above_that_mixture_meV_per_atom": 86}, "structure": {"cell": {"a": 6.365, "c": 6.653}, "sites": [["Ge", "2c", "1/3", "2/3", 0], ["Si", "2e", 0, 0, 0.1716], ["Se", "6k", 0.3441, 0, 0.2636]], "relaxed_in": "r²SCAN+rVV10", "before_relaxation": {"source": "a calculated one from the Alexandria database", "space_group": "P-31m", "cell": {"a": 6.439, "c": 7.089}, "sites": [["Ge", "2c", "1/3", "2/3", 0], ["Si", "2e", 0, 0, 0.1625], ["Se", "6k", 0.3432, 0, 0.2505]]}}, "notes_on_the_results": {"notes": ["Through its 6 Se, Ge shares edges with 3 Ge, and corners with 6 Si. Through its 3 Se, Si shares corners with 6 Ge.", "The strongest bonds, judged by their lengths, form layers, and the shortest contact between those is Se–Se at 3.72 Å.", "The formation energy is relative to diamond Ge, diamond Si and trigonal Se.", "The SiSe₂ in the mixture lies 15 meV per atom below a measured form, which is in space group Ibam (COD 2107125).", "The GeSe in the mixture lies 29 meV per atom below a measured form, which is in space group Pnma (COD 1528768).", "No lower state came from starting with parallel or opposed spins."]}, "run_times": {"relaxation_and_ground_state": ["The learned potential PET-MAD, first guess at the structure, which DFT may not use (10 atoms): 11 s on 4 vCPUs (AMD EPYC).", "r²SCAN+rVV10 single point, 6 runs (10 atoms): from 8 s (150 k-points, light settings) to 28 s (150 k-points, spin-polarised, light settings) on 4 vCPUs (AMD EPYC), summing to 88 s.", "r²SCAN+rVV10 single point, 4 runs (20 atoms, spin-polarised, light settings): from 8 s (75 k-points) to 17 s (96 k-points) on 16 vCPUs (AMD EPYC), summing to 51 s.", "r²SCAN+rVV10 relaxation, 2 runs (10 atoms): 13 s (192 k-points, 8 steps) and 15 s (8×8×8 k-mesh, 5 steps) on 16 vCPUs (AMD EPYC).", "r²SCAN+rVV10 single point with band energies (10 atoms, 6×6×6 k-mesh, bands at 144 k-points): 14 s on 16 vCPUs (AMD EPYC).", "Together these used 31 vCPU-minutes."]}}